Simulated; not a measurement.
{"formula": "Mn4Fe2Ga3", "space_group": "P-3m1", "property": "relaxed structure and formation energy", "method": {"name": "r²SCAN", "program": "dft", "known_error": "On magnetic metals in our tests, it missed measured formation enthalpies by 0.08 eV per atom and volumes by 2% on average. Its competing phases and elements may have used one too. Put on one zero, their energies agreed within 0.13 meV per atom in nine of ten, but about one magnetic run in fifty ended in another state."}, "notes": ["A learned potential took the relaxation's first steps, and DFT finished it. No distortion of lower symmetry was looked for, except any that an order of spins or orbitals brings, so the crystal may be unstable against one.", "The hull is built from a list of measured and predicted phases of these elements, in the same method. Most of those were relaxed by a learned potential and then loosely by DFT, which in a few left the potential's cell as it was.", "In our tests the cohesive energies of 22 transition metals missed by 0.4 eV per atom on average, and a compound carries its elements' errors in proportion.", "The states at the Fermi level are averaged over about 0.1 eV.", "A label such as Mn1 counts that element's sites, in the structure's order.", "The formation energy is relative to antiferromagnetic δ-Mn (lower in r²SCAN than its usual form), ferromagnetic bcc Fe and α-Ga.", "Our list of phases has no other structure of this formula, so none was compared.", "r²SCAN puts the magnetic metals Cr, Fe and Co too low in energy beside many of their compounds, so one that has been made can seem unstable, most of all where that element is among its competing phases. In our tests, the formation energies of CoSb, Co₂P, Zr₂Co, HfCo₂, FeGe, FeSi and Cr₃Si lay about 0.1 to 0.2 eV per atom above measured ones, but those of Pt's alloys with Cr or Fe (CrPt₃, FePt, FePt₃ and Fe₃Pt) lay about as far below.", "r²SCAN can give a metal moments that are too large, or that the real one lacks, and can choose the wrong order.", "r²SCAN's large moments on Mn made several metals' volumes over 5% too large in our tests."], "values": {"formation_energy_eV_per_atom": -0.127, "energy_above_hull_meV_per_atom": 52, "cohesive_energy_eV_per_atom": 3.55, "band_gap_eV": 0.0, "states_at_fermi_level_per_eV_per_atom": 0.57, "unenhanced_sommerfeld_coefficient_mJ_per_K2_per_mol_of_atoms": 1.34, "density_g_per_cm3": 7.34, "volume_Å3_per_atom": 13.59, "magnetic_order": "ferromagnetic", "kind_of_order_is_decided_in_this_method": true, "net_moment_μB_per_formula_unit": 18.89, "dimensions_of_bonding": 3, "is_polar": false, "nearest_neighbours_Å": {"Fe–Ga": 2.48, "Mn–Ga": 2.55}, "neighbours": {"Mn1": "4 Ga (3 at 2.55 and 1 at 2.63 Å), 6 Fe (3 at 2.59 and 3 at 3.01 Å) and 4 Mn (1 at 2.62 and 3 at 3.02 Å)", "Mn2": "7 Ga (3 at 2.59, 3 at 2.66 and 1 at 2.77 Å), 1 Fe at 2.63 Å and 6 Mn (3 at 2.99 and 3 at 3.02 Å)", "Fe": "4 Ga (1 at 2.48 and 3 at 2.91 Å), 7 Mn (3 at 2.59, 1 at 2.63 and 3 at 3.01 Å) and 3 Fe at 2.60 Å", "Ga1": "8 Mn (6 at 2.59 and 2 at 2.63 Å) [cube]", "Ga2": "4 Fe (1 at 2.48 and 3 at 2.91 Å) and 7 Mn (3 at 2.55, 3 at 2.66 and 1 at 2.77 Å)"}, "shortest_distances_of_other_pairs_Å": {"Ga–Ga": 3.1}, "lowest_mixture_of_other_formulas": [{"formula": "Mn3Ga", "space_group": "I4/mmm", "share_of_atoms": 0.37, "formation_energy_eV_per_atom": -0.172, "structure_is_from": "the Materials Project"}, {"formula": "MnGa", "space_group": "P4/mmm", "share_of_atoms": 0.333, "formation_energy_eV_per_atom": -0.236, "structure_is_from": "the Materials Project"}, {"formula": "Fe3Ga", "space_group": "Pm-3m", "share_of_atoms": 0.296, "formation_energy_eV_per_atom": -0.126, "structure_is_from": "the Materials Project"}], "energy_above_that_mixture_meV_per_atom": 52}, "structure": {"cell": {"a": 4.231, "c": 7.886}, "sites": [["Mn", "2c", 0, 0, 0.3336], ["Mn", "2d", "1/3", "2/3", 0.1094], ["Fe", "2d", "1/3", "2/3", 0.4428], ["Ga", "1a", 0, 0, 0], ["Ga", "2d", "1/3", "2/3", 0.7579]], "relaxed_in": "r²SCAN", "before_relaxation": {"source": "a calculated one from the Alexandria database", "space_group": "P-3m1", "cell": {"a": 4.186, "c": 7.639}, "sites": [["Mn", "2c", 0, 0, 0.334], ["Mn", "2d", "1/3", "2/3", 0.1046], ["Fe", "2d", "1/3", "2/3", 0.4338], ["Ga", "1a", 0, 0, 0], ["Ga", "2d", "1/3", "2/3", 0.7552]]}}, "run_times": {"relaxation_and_ground_state": ["The learned potential PET-OMat, first guess at the structure, which DFT may not use (9 atoms): 8 s on 4 vCPUs (Intel Xeon).", "r²SCAN single point, 29 runs (spin-polarised): from 7 s (9 atoms, 108 k-points) to 2.0 min (36 atoms, 144 k-points, light settings) on 4 vCPUs, summing to 17 min.", "r²SCAN single point, 4 runs (18 atoms, spin-polarised, light settings): from 3 s (288 k-points) to 3 s (250 k-points) on one H100 GPU, summing to 13 s.", "r²SCAN single point, 7 runs (18 atoms, spin-polarised): from 5 s to 13 s (both of those: 225 k-points, light settings) on 16 vCPUs, summing to 69 s.", "r²SCAN relaxation (9 atoms, 375 k-points, spin-polarised, 7 steps): 10 s on 16 vCPUs (AMD EPYC 9R45).", "r²SCAN relaxation, 2 runs (9 atoms, spin-polarised, 5 steps): 36 s (900 k-points) and 67 s (972 k-points) on 4 vCPUs.", "r²SCAN relaxation, 3 runs (18 atoms, spin-polarised): from 4 s (160 k-points, 2 steps) to 5 s (160 k-points, 9 steps) on one H100 GPU, summing to 13 s.", "r²SCAN single point with band energies (9 atoms, 900 k-points, bands at 202 k-points, spin-polarised): 1.7 min on 4 vCPUs (Intel Xeon Platinum 8259CL).", "Together these used 1.7 vCPU-hours and 26 s of an H100."]}}